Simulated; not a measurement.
{"formula": "LiCd4Ge5O14(OH)", "space_group": "P-1", "property": "Bader charges", "method": {"name": "r²SCAN, with Bader's analysis of the density", "program": "our DFT code", "known_error": "In our tests on over 100 crystals, our DFT code's and VASP's mean charges of an element differed by 0.01 e in the median, and by about 0.3 e at most, in perchlorates, where our DFT code's match a calculation with all the electrons."}, "notes": ["Sites are numbered by element in the order of the structure's list, and are given only where an element's atoms differ by 0.05 e or more.", "A Bader charge is not an oxidation state: in a salt it's usually smaller, and in an alloy it also counts how the atoms share the space.", "Our own script averages the atoms' charges, and gives any maximum of the density on a bond between two like atoms of a non-metal or metalloid to those atoms.", "The remaining notes are on the crystal's structure and ground state.", "The gap in r²SCAN is typically 20 to 30% too narrow, by our tests."], "structure": {"cell": {"a": 7.078, "b": 7.943, "c": 12.288, "alpha": 105.49, "beta": 93.08, "gamma": 94.44}, "sites": [["Li", "2i", 0.1766, 0.364, 0.4047], ["Cd", "2i", 0.225, 0.7561, 0.9808], ["Cd", "2i", 0.3156, 0.9634, 0.2646], ["Cd", "2i", 0.3673, 0.1824, 0.5568], ["Cd", "2i", 0.4458, 0.4037, 0.8504], ["Ge", "2i", 0.0708, 0.5259, 0.1743], ["Ge", "2i", 0.141, 0.7236, 0.4436], ["Ge", "2i", 0.2061, 0.9912, 0.7738], ["Ge", "2i", 0.2792, 0.1812, 0.0418], ["Ge", "2i", 0.3946, 0.6441, 0.6479], ["O", "2i", 0.0086, 0.0049, 0.3038], ["O", "2i", 0.0646, 0.208, 0.4957], ["O", "2i", 0.0805, 0.5448, 0.3216], ["O", "2i", 0.1035, 0.2977, 0.1192], ["O", "2i", 0.1444, 0.0662, 0.913], ["O", "2i", 0.1519, 0.4731, 0.8895], ["O", "2i", 0.235, 0.5885, 0.5245], ["O", "2i", 0.2449, 0.6756, 0.1506], ["O", "2i", 0.2724, 0.7765, 0.7597], ["O", "2i", 0.3162, 0.886, 0.4368], ["O", "2i", 0.3393, 0.0109, 0.0956], ["O", "2i", 0.3806, 0.1199, 0.7316], ["O", "2i", 0.4023, 0.2387, 0.3787], ["O", "2i", 0.4411, 0.4524, 0.6788], ["O", "2i", 0.4658, 0.3237, 0.0242], ["H", "2i", 0.0216, 0.0814, 0.3878]], "relaxed_in": "r²SCAN", "starting_structure": "a calculated one from the Materials Project"}, "values": {"mean_charges_e": {"Li": 0.91, "Cd": 1.38, "Ge": 2.47, "O": -1.3, "H": 0.65}, "charges_of_unlike_sites_e": {"O1": -1.31, "O2": -1.32, "O3": -1.33, "O4": -1.31, "O5": -1.31, "O6": -1.27, "O7": -1.35, "O8": -1.27, "O9": -1.3, "O10": -1.27, "O11": -1.26, "O12": -1.27, "O13": -1.33, "O14": -1.28, "O15": -1.27}, "mean_basin_volumes_Å3": {"Li": 3.4, "Cd": 14.7, "Ge": 8.0, "O": 15.2, "H": 1.2}}, "ground_state": {"method": "r²SCAN", "program": "our DFT code", "energy_above_hull_meV_per_atom": 1, "magnetic_order": "none"}, "run_times": {"this_property": ["Our DFT code, r²SCAN single point with Bader charges (52 atoms, 72 k-points): 73 s on 16 vCPUs (Intel Xeon)."]}}